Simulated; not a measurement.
{"formula": "NiRhB", "space_group": "C2/m", "property": "optical response and colour of a metal", "method": {"name": "r²SCAN", "program": "dft", "known_error": "In our tests on 21 metals, its reflectance near 633 nm missed the measured one by 4 percentage points in the median, but by 19 to 28 in copper, TiN and AuAl₂, and in an earlier test by 38 in VN."}, "notes": ["The spectrum is that of independent particles, without local fields or spin–orbit coupling. The free electrons' damping isn't calculated, but taken as 0.1 eV. The transitions between bands are smeared by 0.1 eV, and their lifetimes, which would smooth peaks and dips, are left out.", "A reflectance is a flat surface's at normal incidence, and the colour is that of its mirror reflection in daylight. They and ε are means over polarisations. The film is free-standing and has that mean ε, and the sunlight is AM1.5G. The sphere is far smaller than the wavelength, and a value for a range is a mean over photon energy.", "The lowest plasmon is taken as the first energy at which ε₁ rises through zero with an ε₂ under 2, or under 5 if that zero is sharp. The strongest peak of energy loss can lie far higher. Over 8 eV ε₁ often grazes zero, so the plasmon can be many eV wide, and another zero could have counted. Its energy hasn't been tested against measurement."], "structure": {"cell": {"a": 8.38, "b": 2.917, "c": 5.926, "beta": 124.45}, "sites": [["Ni", "4i", 0.1828, 0, 0.092], ["Rh", "4i", 0.4271, 0, 0.6509], ["B", "4i", 0.1353, 0, 0.6733]], "relaxed_in": "r²SCAN", "starting_structure": "a calculated one from the Alexandria database"}, "values": {"unscreened_plasma_energy_of_free_electrons_eV": 4.18, "least_unscreened_plasma_energy_over_polarisations_eV": 3.92, "polarisation_of_plasmon_and_onset": "in the direction in which the crystal conducts best", "lowest_plasmon_eV": 22.44, "interband_onset_eV": null, "reflectance_percent": {"450 nm": 46, "550 nm": 53, "633 nm": 56, "650 nm": 56}, "permittivity_at_633_nm": {"ε1": -2.6, "ε2": 17}, "interband_ε2": {"0.5 eV": 75, "0.75 eV": 73, "1 eV": 54, "1.25 eV": 36, "1.5 eV": 24, "2 eV": 17, "3 eV": 13, "5 eV": 8.0}, "plasmonic_quality_−ε1/ε2_at_633_nm": 0.15, "colour_CIELAB": {"L*": 78, "a*": 1, "b*": 6, "C*": 6}, "sunlight_absorbed_by_an_opaque_piece_percent": 38, "daylight_through_a_10_nm_film_percent": 27, "width_of_hyperbolic_range_eV": 0.0, "absorption_of_a_small_sphere_in_water_um2_per_um3": {"400 to 700 nm": 18, "700 to 1350 nm": 4.6}, "mean_interband_ε2_from_800_to_2500_nm": 52}, "ground_state": {"method": "r²SCAN", "program": "dft", "energy_above_hull_meV_per_atom": 42, "magnetic_order": "none"}, "notes_on_the_results": {"notes": ["The free electrons' plasma energy is 4.18 eV (4.4 at 47° from c, 4.2 along b and 3.9 at 13° from a). The plasmon is given for light polarised in the direction in which the crystal conducts best. That polarisation's ε₁ first rises through zero at 2.91 eV, but with an ε₂ of 10 that is too damped to count as a plasmon. The lowest zero that is sharp, or has little loss, is the plasmon at 22.44 eV.", "For light polarised in the direction in which the crystal conducts best, the ε₂ of the transitions between bands is already over 1 at 0.3 eV, the lowest energy that is looked at, so no onset is given. A clear window, in which it stays under 1 just above the plasmon, is looked for only where the plasmon lies under 5 eV.", "At 633 nm, depending on the polarisation, the reflectance runs from 53 to 60%, a contrast of 7 points.", "The absorption of a small sphere of it in water has no strong, clear peak between 0.5 and 5 eV, but rises to 59 μm² per μm³ by 5 eV. The sphere's plasmon needs ε₁ near −3.5 and a small ε₂.", "From 2.37 eV to 5.93 eV, ε₁ is negative for one polarisation and positive for another, and that is the widest of several such stretches. But to count as hyperbolic it has to be larger in size than ε₂ in both, and no such range is 0.05 eV wide. Within that stretch it comes nearest at 3.32 eV, where ε is −3.2 + 14i along b and 4.3 + 11i at 22° from a."]}, "run_times": {"this_property": ["r²SCAN single point with independent-particle optics (6 atoms, 1,080 k-points, 540-point k-mesh for the optics, 81 bands, k·p interpolation between the k-points): 71 s on 4 vCPUs (AMD EPYC)."]}}